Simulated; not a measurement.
{"series": "Gases splitting across B–N in amorphous SiBCN with 8% H", "what_changes": "the gas", "about": "These values are gathered from the members' own records, and the series may have further members that aren't given here. A pair of members is compared in the methods that have both. The methods disagree on it if two put it in opposite orders, each by more than any stated margin, and it's otherwise too close to tell if one is within that margin. Signs are counted likewise. A percentage is null where the mean size is within the margin. Agreement between methods doesn't show that they're right.", "quantities": [{"quantity": "the lowest top over the free gas, in eV", "methods_and_checks": ["Plane-wave PAW DFT in VASP 6.6.1, at Γ, in periodic amorphous cells with no surface, which a learned potential quenched or annealed and DFT relaxed. The learned potential PET-MAD searched the bonds, and r²SCAN+rVV10 repeated a few. The other methods are single points at its structures. A molecule H–Y splits across a bond M–X, to give M–Y and X–H. It reacts, with no second one to help it, and energies have no zero-point term. A top is a path's highest saddle, and its barrier counts from the lowest minimum found before it, inside the film. A lowest value is among the few bonds that DFT repeated, and a typical one is a mean over about three near the potential's median. Energies over the free gas include the strain of making room in a cell of fixed volume, which a surface would spare, and which can outweigh the bonds' own energies in a dense film or for a large molecule. At a metal, Y usually ends among several cations, of which M is only one and needn't be the nearest, so a film's different bonds can give much the same products. In a silicate X may have no second Si, so that the reaction there cuts no bridge between two Si. These reactions missed our thin check against measurements: the lowest energies of reaction were about 1.1 eV (530%) too low, the measured ones lay between our lowest and typical ones, and one of three orders was wrong. In small molecules all four functionals put such tops about 0.2 eV (15%) under CCSD(T)'s, so their agreement doesn't bound the error. A typical value is also unsure by about 0.2 eV (11 to 27%), from the choice of bonds. In films with a metal, a harder search moved values by up to 0.4 eV (about half their size), and a large molecule's typical ones by far more."], "members": [{"member": "H₂", "r²SCAN+rVV10": 0.64, "r²SCAN": 0.75, "rev-vdW-DF2": 0.66, "PBE0-D3(BJ)": 0.63}, {"member": "NH₃", "note": "Of the 6 bonds studied, the molecule falls apart with no barrier once it's put there at 1. The lowest start with no barrier lies about 0.5 eV under the free gas, in r²SCAN+rVV10."}, {"member": "H₂O", "note": "M and X stay bonded.", "r²SCAN+rVV10": -0.3, "r²SCAN": -0.05, "rev-vdW-DF2": -0.25, "PBE0-D3(BJ)": -0.25}, {"member": "CH₃OH", "note": "Of the 6 bonds studied, the molecule splits at another bond first at 1. M and X stay bonded.", "r²SCAN+rVV10": -0.73, "r²SCAN": -0.24, "rev-vdW-DF2": -0.75, "PBE0-D3(BJ)": -0.77}, {"member": "HF", "note": "By the potential, the molecule splits at another bond first at 4 of 24 random bonds, so it may have easier ways to react. M and X stay bonded.", "r²SCAN+rVV10": -0.62, "r²SCAN": -0.44, "rev-vdW-DF2": -0.49, "PBE0-D3(BJ)": -0.48}, {"member": "HBr", "note": "Of the 6 bonds studied, the molecule falls apart with no barrier once it's put there at 1 and splits at another bond first at 2. The lowest start with no barrier lies about 0.6 eV under the free gas, in r²SCAN+rVV10."}], "agreement": {"margin": 0.1, "all methods": {"on_each_member's_sign": {"agree": 3, "disagree": 0, "too_close_to_tell": 1}, "on_each_pair's_order": {"agree": 5, "disagree": 1}}, "r²SCAN against r²SCAN+rVV10": {"on_each_member's_sign": {"agree": 3, "disagree": 0, "too_close_to_tell": 1}, "on_each_pair's_order": {"agree": 5, "disagree": 1}, "mean_difference": 0.258, "mean_absolute_difference_as_percent_of_the_mean_size": 45.0, "mean_absolute_difference_in_changes_between_members_as_percent_of_their_mean_size": 27.3}, "rev-vdW-DF2 against r²SCAN+rVV10": {"on_each_member's_sign": {"agree": 4, "disagree": 0}, "on_each_pair's_order": {"agree": 6, "disagree": 0}, "mean_difference": 0.045, "mean_absolute_difference_as_percent_of_the_mean_size": 9.6, "mean_absolute_difference_in_changes_between_members_as_percent_of_their_mean_size": 10.8}, "PBE0-D3(BJ) against r²SCAN+rVV10": {"on_each_member's_sign": {"agree": 4, "disagree": 0}, "on_each_pair's_order": {"agree": 6, "disagree": 0}, "mean_difference": 0.035, "mean_absolute_difference_as_percent_of_the_mean_size": 10.5, "mean_absolute_difference_in_changes_between_members_as_percent_of_their_mean_size": 13.5}}}, {"quantity": "the barrier at the bond with the lowest top, in eV", "methods_and_checks": ["Plane-wave PAW DFT in VASP 6.6.1, at Γ, in periodic amorphous cells with no surface, which a learned potential quenched or annealed and DFT relaxed. The learned potential PET-MAD searched the bonds, and r²SCAN+rVV10 repeated a few. The other methods are single points at its structures. A molecule H–Y splits across a bond M–X, to give M–Y and X–H. It reacts, with no second one to help it, and energies have no zero-point term. A top is a path's highest saddle, and its barrier counts from the lowest minimum found before it, inside the film. A lowest value is among the few bonds that DFT repeated, and a typical one is a mean over about three near the potential's median. Energies over the free gas include the strain of making room in a cell of fixed volume, which a surface would spare, and which can outweigh the bonds' own energies in a dense film or for a large molecule. At a metal, Y usually ends among several cations, of which M is only one and needn't be the nearest, so a film's different bonds can give much the same products. In a silicate X may have no second Si, so that the reaction there cuts no bridge between two Si. These reactions missed our thin check against measurements: the lowest energies of reaction were about 1.1 eV (530%) too low, the measured ones lay between our lowest and typical ones, and one of three orders was wrong. In small molecules all four functionals put such tops about 0.2 eV (15%) under CCSD(T)'s, so their agreement doesn't bound the error. A typical value is also unsure by about 0.2 eV (11 to 27%), from the choice of bonds. In films with a metal, a harder search moved values by up to 0.4 eV (about half their size), and a large molecule's typical ones by far more."], "members": [{"member": "H₂", "r²SCAN+rVV10": 0.79, "r²SCAN": 0.81, "rev-vdW-DF2": 0.84, "PBE0-D3(BJ)": 0.82}, {"member": "NH₃", "note": "Of the 6 bonds studied, the molecule falls apart with no barrier once it's put there at 1."}, {"member": "H₂O", "note": "M and X stay bonded.", "r²SCAN+rVV10": 0.81, "r²SCAN": 0.81, "rev-vdW-DF2": 0.8, "PBE0-D3(BJ)": 0.95}, {"member": "CH₃OH", "note": "Of the 6 bonds studied, the molecule splits at another bond first at 1. M and X stay bonded.", "r²SCAN+rVV10": 0.06, "r²SCAN": 0.06, "rev-vdW-DF2": -0.01, "PBE0-D3(BJ)": 0.01}, {"member": "HF", "note": "By the potential, the molecule splits at another bond first at 4 of 24 random bonds, so it may have easier ways to react. M and X stay bonded.", "r²SCAN": 0.13, "rev-vdW-DF2": 0.18}, {"member": "HBr", "note": "Of the 6 bonds studied, the molecule falls apart with no barrier once it's put there at 1 and splits at another bond first at 2."}]}, {"quantity": "the lowest energy of reaction, in eV", "methods_and_checks": ["Plane-wave PAW DFT in VASP 6.6.1, at Γ, in periodic amorphous cells with no surface, which a learned potential quenched or annealed and DFT relaxed. The learned potential PET-MAD searched the bonds, and r²SCAN+rVV10 repeated a few. The other methods are single points at its structures. A molecule H–Y splits across a bond M–X, to give M–Y and X–H. It reacts, with no second one to help it, and energies have no zero-point term. A top is a path's highest saddle, and its barrier counts from the lowest minimum found before it, inside the film. A lowest value is among the few bonds that DFT repeated, and a typical one is a mean over about three near the potential's median. Energies over the free gas include the strain of making room in a cell of fixed volume, which a surface would spare, and which can outweigh the bonds' own energies in a dense film or for a large molecule. At a metal, Y usually ends among several cations, of which M is only one and needn't be the nearest, so a film's different bonds can give much the same products. In a silicate X may have no second Si, so that the reaction there cuts no bridge between two Si. These reactions missed our thin check against measurements: the lowest energies of reaction were about 1.1 eV (530%) too low, the measured ones lay between our lowest and typical ones, and one of three orders was wrong. In small molecules all four functionals put such tops about 0.2 eV (15%) under CCSD(T)'s, so their agreement doesn't bound the error. A typical value is also unsure by about 0.2 eV (11 to 27%), from the choice of bonds. In films with a metal, a harder search moved values by up to 0.4 eV (about half their size), and a large molecule's typical ones by far more."], "members": [{"member": "H₂", "r²SCAN+rVV10": -1.55, "r²SCAN": -1.45, "rev-vdW-DF2": -1.42, "PBE0-D3(BJ)": -1.62}, {"member": "NH₃", "r²SCAN+rVV10": -2.26, "r²SCAN": -1.96, "rev-vdW-DF2": -2.18, "PBE0-D3(BJ)": -2.25}, {"member": "H₂O", "r²SCAN+rVV10": -2.35, "r²SCAN": -2.1, "rev-vdW-DF2": -2.18, "PBE0-D3(BJ)": -2.34}, {"member": "CH₃OH", "note": "M and X stay bonded.", "r²SCAN+rVV10": -2.59, "r²SCAN": -2.12, "rev-vdW-DF2": -2.42, "PBE0-D3(BJ)": -2.61}, {"member": "HF", "note": "M and X stay bonded.", "r²SCAN+rVV10": -2.73, "r²SCAN": -2.56, "rev-vdW-DF2": -2.54, "PBE0-D3(BJ)": -2.69}, {"member": "HBr", "note": "M and X stay bonded.", "r²SCAN+rVV10": -1.95, "r²SCAN": -1.54, "rev-vdW-DF2": -1.86, "PBE0-D3(BJ)": -2.14}], "agreement": {"margin": 0.1, "all methods": {"on_each_member's_sign": {"agree": 6, "disagree": 0}, "on_each_pair's_order": {"agree": 11, "disagree": 0, "too_close_to_tell": 4}}, "r²SCAN against r²SCAN+rVV10": {"on_each_member's_sign": {"agree": 6, "disagree": 0}, "on_each_pair's_order": {"agree": 12, "disagree": 0, "too_close_to_tell": 3}, "mean_difference": 0.283, "mean_absolute_difference_as_percent_of_the_mean_size": 12.7, "mean_absolute_difference_in_changes_between_members_as_percent_of_their_mean_size": 33.1}, "rev-vdW-DF2 against r²SCAN+rVV10": {"on_each_member's_sign": {"agree": 6, "disagree": 0}, "on_each_pair's_order": {"agree": 14, "disagree": 0, "too_close_to_tell": 1}, "mean_difference": 0.138, "mean_absolute_difference_as_percent_of_the_mean_size": 6.2, "mean_absolute_difference_in_changes_between_members_as_percent_of_their_mean_size": 10.5}, "PBE0-D3(BJ) against r²SCAN+rVV10": {"on_each_member's_sign": {"agree": 6, "disagree": 0}, "on_each_pair's_order": {"agree": 13, "disagree": 0, "too_close_to_tell": 2}, "mean_difference": -0.0367, "mean_absolute_difference_as_percent_of_the_mean_size": 2.5, "mean_absolute_difference_in_changes_between_members_as_percent_of_their_mean_size": 18.0}}}, {"quantity": "a typical top over the free gas, in eV", "methods_and_checks": ["Plane-wave PAW DFT in VASP 6.6.1, at Γ, in periodic amorphous cells with no surface, which a learned potential quenched or annealed and DFT relaxed. The learned potential PET-MAD searched the bonds, and r²SCAN+rVV10 repeated a few. The other methods are single points at its structures. A molecule H–Y splits across a bond M–X, to give M–Y and X–H. It reacts, with no second one to help it, and energies have no zero-point term. A top is a path's highest saddle, and its barrier counts from the lowest minimum found before it, inside the film. A lowest value is among the few bonds that DFT repeated, and a typical one is a mean over about three near the potential's median. Energies over the free gas include the strain of making room in a cell of fixed volume, which a surface would spare, and which can outweigh the bonds' own energies in a dense film or for a large molecule. At a metal, Y usually ends among several cations, of which M is only one and needn't be the nearest, so a film's different bonds can give much the same products. In a silicate X may have no second Si, so that the reaction there cuts no bridge between two Si. These reactions missed our thin check against measurements: the lowest energies of reaction were about 1.1 eV (530%) too low, the measured ones lay between our lowest and typical ones, and one of three orders was wrong. In small molecules all four functionals put such tops about 0.2 eV (15%) under CCSD(T)'s, so their agreement doesn't bound the error. A typical value is also unsure by about 0.2 eV (11 to 27%), from the choice of bonds. In films with a metal, a harder search moved values by up to 0.4 eV (about half their size), and a large molecule's typical ones by far more."], "members": [{"member": "H₂", "note": "It's over 3 bonds. M and X stay bonded at 1 of them.", "r²SCAN+rVV10": 1.83, "r²SCAN": 1.94, "rev-vdW-DF2": 1.83, "PBE0-D3(BJ)": 1.73}, {"member": "NH₃", "note": "It's over 3 bonds. M and X stay bonded at 2 of them.", "r²SCAN+rVV10": 1.64, "r²SCAN": 1.95, "rev-vdW-DF2": 1.68, "PBE0-D3(BJ)": 1.5}, {"member": "H₂O", "note": "It's over 3 bonds. The potential found a path of this reaction's own at only 12 of 24 random bonds. M and X stay bonded at 1 of them.", "r²SCAN+rVV10": 0.91, "r²SCAN": 1.14, "rev-vdW-DF2": 0.96, "PBE0-D3(BJ)": 0.95}, {"member": "CH₃OH", "note": "It's over 3 bonds. The potential found a path of this reaction's own at only 14 of 24 random bonds. M and X stay bonded at 3 of them.", "r²SCAN+rVV10": 1.35, "r²SCAN": 1.82, "rev-vdW-DF2": 1.4, "PBE0-D3(BJ)": 1.32}, {"member": "HF", "note": "It's over 3 bonds. The potential found a path of this reaction's own at only 10 of 24 random bonds. M and X stay bonded at 2 of them. A doubt at one of them: The path's stretches weren't all joined by saddles' own descents, so it may have a further hump.", "r²SCAN+rVV10": 0.69, "r²SCAN": 0.87, "rev-vdW-DF2": 0.78, "PBE0-D3(BJ)": 0.83}, {"member": "HBr", "note": "It's over 2 bonds. The potential found a path of this reaction's own at only 5 of 24 random bonds. Of the 3 typical bonds studied, the molecule splits at another bond first at 1. M and X stay bonded at 2 of them.", "r²SCAN+rVV10": 2.33, "r²SCAN": 2.74, "rev-vdW-DF2": 2.22, "PBE0-D3(BJ)": 2.02}], "agreement": {"margin": 0.1, "all methods": {"on_each_member's_sign": {"agree": 6, "disagree": 0}, "on_each_pair's_order": {"agree": 14, "disagree": 0, "too_close_to_tell": 1}}, "r²SCAN against r²SCAN+rVV10": {"on_each_member's_sign": {"agree": 6, "disagree": 0}, "on_each_pair's_order": {"agree": 14, "disagree": 0, "too_close_to_tell": 1}, "mean_difference": 0.285, "mean_absolute_difference_as_percent_of_the_mean_size": 19.5, "mean_absolute_difference_in_changes_between_members_as_percent_of_their_mean_size": 22.8}, "rev-vdW-DF2 against r²SCAN+rVV10": {"on_each_member's_sign": {"agree": 6, "disagree": 0}, "on_each_pair's_order": {"agree": 15, "disagree": 0}, "mean_difference": 0.02, "mean_absolute_difference_as_percent_of_the_mean_size": 3.9, "mean_absolute_difference_in_changes_between_members_as_percent_of_their_mean_size": 10.3}, "PBE0-D3(BJ) against r²SCAN+rVV10": {"on_each_member's_sign": {"agree": 6, "disagree": 0}, "on_each_pair's_order": {"agree": 15, "disagree": 0}, "mean_difference": -0.0667, "mean_absolute_difference_as_percent_of_the_mean_size": 8.7, "mean_absolute_difference_in_changes_between_members_as_percent_of_their_mean_size": 25.4}}}, {"quantity": "a typical barrier, in eV", "methods_and_checks": ["Plane-wave PAW DFT in VASP 6.6.1, at Γ, in periodic amorphous cells with no surface, which a learned potential quenched or annealed and DFT relaxed. The learned potential PET-MAD searched the bonds, and r²SCAN+rVV10 repeated a few. The other methods are single points at its structures. A molecule H–Y splits across a bond M–X, to give M–Y and X–H. It reacts, with no second one to help it, and energies have no zero-point term. A top is a path's highest saddle, and its barrier counts from the lowest minimum found before it, inside the film. A lowest value is among the few bonds that DFT repeated, and a typical one is a mean over about three near the potential's median. Energies over the free gas include the strain of making room in a cell of fixed volume, which a surface would spare, and which can outweigh the bonds' own energies in a dense film or for a large molecule. At a metal, Y usually ends among several cations, of which M is only one and needn't be the nearest, so a film's different bonds can give much the same products. In a silicate X may have no second Si, so that the reaction there cuts no bridge between two Si. These reactions missed our thin check against measurements: the lowest energies of reaction were about 1.1 eV (530%) too low, the measured ones lay between our lowest and typical ones, and one of three orders was wrong. In small molecules all four functionals put such tops about 0.2 eV (15%) under CCSD(T)'s, so their agreement doesn't bound the error. A typical value is also unsure by about 0.2 eV (11 to 27%), from the choice of bonds. In films with a metal, a harder search moved values by up to 0.4 eV (about half their size), and a large molecule's typical ones by far more."], "members": [{"member": "H₂", "note": "It's over 3 bonds. M and X stay bonded at 1 of them.", "r²SCAN+rVV10": 1.98, "r²SCAN": 1.99, "rev-vdW-DF2": 2.0, "PBE0-D3(BJ)": 1.9}, {"member": "NH₃", "note": "It's over 3 bonds. M and X stay bonded at 2 of them.", "r²SCAN+rVV10": 2.3, "r²SCAN": 2.3, "rev-vdW-DF2": 2.28, "PBE0-D3(BJ)": 2.32}, {"member": "H₂O", "note": "It's over 3 bonds. The potential found a path of this reaction's own at only 12 of 24 random bonds. M and X stay bonded at 1 of them.", "r²SCAN+rVV10": 1.64, "r²SCAN": 1.64, "rev-vdW-DF2": 1.61, "PBE0-D3(BJ)": 1.66}, {"member": "CH₃OH", "note": "It's over 3 bonds. The potential found a path of this reaction's own at only 14 of 24 random bonds. M and X stay bonded at 3 of them.", "r²SCAN+rVV10": 2.27, "r²SCAN": 2.31, "rev-vdW-DF2": 2.21, "PBE0-D3(BJ)": 2.16}, {"member": "HF", "note": "It's over 3 bonds. The potential found a path of this reaction's own at only 10 of 24 random bonds. M and X stay bonded at 2 of them. A doubt at one of them: The path's stretches weren't all joined by saddles' own descents, so it may have a further hump.", "r²SCAN+rVV10": 0.66, "r²SCAN": 0.65, "rev-vdW-DF2": 0.65, "PBE0-D3(BJ)": 0.67}, {"member": "HBr", "note": "It's over 2 bonds. The potential found a path of this reaction's own at only 5 of 24 random bonds. Of the 3 typical bonds studied, the molecule splits at another bond first at 1. M and X stay bonded at 2 of them.", "r²SCAN+rVV10": 1.61, "r²SCAN": 1.63, "rev-vdW-DF2": 1.56, "PBE0-D3(BJ)": 1.51}], "agreement": {"margin": 0.1, "all methods": {"on_each_member's_sign": {"agree": 6, "disagree": 0}, "on_each_pair's_order": {"agree": 13, "disagree": 0, "too_close_to_tell": 2}}, "r²SCAN against r²SCAN+rVV10": {"on_each_member's_sign": {"agree": 6, "disagree": 0}, "on_each_pair's_order": {"agree": 13, "disagree": 0, "too_close_to_tell": 2}, "mean_difference": 0.01, "mean_absolute_difference_as_percent_of_the_mean_size": 0.8, "mean_absolute_difference_in_changes_between_members_as_percent_of_their_mean_size": 3.0}, "rev-vdW-DF2 against r²SCAN+rVV10": {"on_each_member's_sign": {"agree": 6, "disagree": 0}, "on_each_pair's_order": {"agree": 13, "disagree": 0, "too_close_to_tell": 2}, "mean_difference": -0.025, "mean_absolute_difference_as_percent_of_the_mean_size": 1.8, "mean_absolute_difference_in_changes_between_members_as_percent_of_their_mean_size": 5.0}, "PBE0-D3(BJ) against r²SCAN+rVV10": {"on_each_member's_sign": {"agree": 6, "disagree": 0}, "on_each_pair's_order": {"agree": 13, "disagree": 0, "too_close_to_tell": 2}, "mean_difference": -0.04, "mean_absolute_difference_as_percent_of_the_mean_size": 3.3, "mean_absolute_difference_in_changes_between_members_as_percent_of_their_mean_size": 10.5}}}, {"quantity": "a typical energy of reaction, in eV", "methods_and_checks": ["Plane-wave PAW DFT in VASP 6.6.1, at Γ, in periodic amorphous cells with no surface, which a learned potential quenched or annealed and DFT relaxed. The learned potential PET-MAD searched the bonds, and r²SCAN+rVV10 repeated a few. The other methods are single points at its structures. A molecule H–Y splits across a bond M–X, to give M–Y and X–H. It reacts, with no second one to help it, and energies have no zero-point term. A top is a path's highest saddle, and its barrier counts from the lowest minimum found before it, inside the film. A lowest value is among the few bonds that DFT repeated, and a typical one is a mean over about three near the potential's median. Energies over the free gas include the strain of making room in a cell of fixed volume, which a surface would spare, and which can outweigh the bonds' own energies in a dense film or for a large molecule. At a metal, Y usually ends among several cations, of which M is only one and needn't be the nearest, so a film's different bonds can give much the same products. In a silicate X may have no second Si, so that the reaction there cuts no bridge between two Si. These reactions missed our thin check against measurements: the lowest energies of reaction were about 1.1 eV (530%) too low, the measured ones lay between our lowest and typical ones, and one of three orders was wrong. In small molecules all four functionals put such tops about 0.2 eV (15%) under CCSD(T)'s, so their agreement doesn't bound the error. A typical value is also unsure by about 0.2 eV (11 to 27%), from the choice of bonds. In films with a metal, a harder search moved values by up to 0.4 eV (about half their size), and a large molecule's typical ones by far more."], "members": [{"member": "H₂", "note": "It's over 3 bonds. M and X stay bonded at 1 of them.", "r²SCAN+rVV10": 0.2, "r²SCAN": 0.3, "rev-vdW-DF2": 0.3, "PBE0-D3(BJ)": 0.07}, {"member": "NH₃", "note": "It's over 3 bonds. M and X stay bonded at 2 of them.", "r²SCAN+rVV10": 0.07, "r²SCAN": 0.38, "rev-vdW-DF2": 0.12, "PBE0-D3(BJ)": -0.13}, {"member": "H₂O", "note": "It's over 3 bonds. The potential found a path of this reaction's own at only 12 of 24 random bonds. M and X stay bonded at 1 of them.", "r²SCAN+rVV10": -0.39, "r²SCAN": -0.17, "rev-vdW-DF2": -0.21, "PBE0-D3(BJ)": -0.35}, {"member": "CH₃OH", "note": "It's over 3 bonds. The potential found a path of this reaction's own at only 14 of 24 random bonds. M and X stay bonded at 3 of them.", "r²SCAN+rVV10": -0.08, "r²SCAN": 0.4, "rev-vdW-DF2": 0.04, "PBE0-D3(BJ)": -0.09}, {"member": "HF", "note": "It's over 3 bonds. The potential found a path of this reaction's own at only 10 of 24 random bonds. M and X stay bonded at 2 of them.", "r²SCAN+rVV10": -0.71, "r²SCAN": -0.53, "rev-vdW-DF2": -0.58, "PBE0-D3(BJ)": -0.68}, {"member": "HBr", "note": "It's over 3 bonds. The potential found a path of this reaction's own at only 5 of 24 random bonds. M and X stay bonded at 2 of them.", "r²SCAN+rVV10": 0.28, "r²SCAN": 0.7, "rev-vdW-DF2": 0.24, "PBE0-D3(BJ)": -0.06}], "agreement": {"margin": 0.1, "all methods": {"on_each_member's_sign": {"agree": 2, "disagree": 1, "too_close_to_tell": 3}, "on_each_pair's_order": {"agree": 9, "disagree": 1, "too_close_to_tell": 5}}, "r²SCAN against r²SCAN+rVV10": {"on_each_member's_sign": {"agree": 4, "disagree": 0, "too_close_to_tell": 2}, "on_each_pair's_order": {"agree": 11, "disagree": 0, "too_close_to_tell": 4}, "mean_difference": 0.285, "mean_absolute_difference_as_percent_of_the_mean_size": 98.8, "mean_absolute_difference_in_changes_between_members_as_percent_of_their_mean_size": 39.4}, "rev-vdW-DF2 against r²SCAN+rVV10": {"on_each_member's_sign": {"agree": 4, "disagree": 0, "too_close_to_tell": 2}, "on_each_pair's_order": {"agree": 13, "disagree": 0, "too_close_to_tell": 2}, "mean_difference": 0.09, "mean_absolute_difference_as_percent_of_the_mean_size": 35.8, "mean_absolute_difference_in_changes_between_members_as_percent_of_their_mean_size": 19.8}, "PBE0-D3(BJ) against r²SCAN+rVV10": {"on_each_member's_sign": {"agree": 2, "disagree": 0, "too_close_to_tell": 4}, "on_each_pair's_order": {"agree": 11, "disagree": 0, "too_close_to_tell": 4}, "mean_difference": -0.102, "mean_absolute_difference_as_percent_of_the_mean_size": 43.4, "mean_absolute_difference_in_changes_between_members_as_percent_of_their_mean_size": 39.4}}}]}